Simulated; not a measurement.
{"formula": "SrClF", "space_group": "P4/nmm", "property": "the elastic constants, and the bulk, shear and Young's moduli, in a hybrid", "method": {"name": "small strains in a hybrid, starting from the crystal as relaxed in B3LYP", "program": "dft", "run_in": "B3LYP", "as_run": ["The DFT code strained the relaxed crystal in B3LYP. Its stresses are corrected for a coarse k-mesh by runs of r²SCAN."], "in_general": "The crystal is strained slightly along each independent direction, in the hybrid that relaxed it and its own magnetic order. Each cell's atoms are relaxed on a coarse k-mesh, and r²SCAN's change of stress on a fine one corrects for that, except in a magnetic or correlated insulator, or where a strain nearly closes r²SCAN's gap. The moduli are Hill's means at 0 K. The DFT code relaxes the crystal and each strained cell's atoms, and gives the stresses. Our own scripts combine them and fit the constants."}, "notes": ["The DFT code strained the relaxed crystal in B3LYP. Its stresses are corrected for a coarse k-mesh by runs of r²SCAN."], "structure": {"origin_choice": 2, "cell": {"a": 4.181, "c": 7.092}, "sites": [["Sr", "2c", 0.25, 0.25, 0.1985], ["Cl", "2c", 0.25, 0.25, 0.6448], ["F", "2a", 0.75, 0.25, 0]], "relaxed_in": "B3LYP", "starting_structure": "a measured one from the Crystallography Open Database"}, "values": {"bulk_modulus_in_GPa": 47, "shear_modulus_in_GPa": 23, "Young's_modulus_in_GPa": 59}, "notes_on_the_results": {"notes": ["Elastic constants in GPa (atoms relaxed under strains of about 1%, x along a and y in the plane of a and b): C₁₁ = 84.6, C₁₂ = 25.0, C₁₃ = 37.0, C₃₃ = 61.7, C₄₄ = 24.4, C₆₆ = 25.8.", "A polycrystal, by Hill's mean: bulk modulus 47.5 GPa, shear modulus 22.9 GPa, Young's modulus 59.3 GPa, Poisson's ratio 0.29.", "Held at the hybrid's lattice and not its own, and with its atoms relaxed, r²SCAN gives a bulk modulus of 42.7 GPa and a shear modulus of 23.3 GPa."]}, "run_times": {"this_calculation": ["r²SCAN relaxation in a fixed cell for the elastic constants, 5 runs (6 atoms, 150 k-points, 4 steps): 8 to 12 s each on 4 vCPUs (Intel Xeon), summing to 52 s.", "B3LYP relaxation in a fixed cell for the elastic constants, 4 runs (6 atoms, 32 k-points): from 6 s (2 steps) to 17 s (4 steps) on 16 vCPUs (AMD EPYC), summing to 38 s.", "r²SCAN single point for the elastic constants, 8 runs (6 atoms): from 4 s (32 k-points) to 6 s (150 k-points) on 4 vCPUs (Intel Xeon), summing to 41 s.", "Together these used 16 vCPU-minutes."]}}